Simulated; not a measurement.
{"formula": "K2CaMgBr6", "space_group": "P2_1/c", "property": "Bader charges", "method": {"name": "r²SCAN+rVV10, with Bader's analysis of the density", "program": "our DFT code", "known_error": "In our tests on over 100 crystals, our DFT code's and VASP's mean charges of an element differed by 0.01 e in the median, and by about 0.3 e at most, in perchlorates, where our DFT code's match a calculation with all the electrons."}, "notes": ["A Bader charge is not an oxidation state: in a salt it's usually smaller, and in an alloy it also counts how the atoms share the space.", "Our own script averages the atoms' charges, and gives any maximum of the density on a bond between two like atoms of a non-metal or metalloid to those atoms.", "The remaining notes are on the crystal's structure and ground state.", "The gap of a halide in r²SCAN+rVV10 is typically 25 to 35% too narrow, by our tests."], "structure": {"cell": {"a": 7.342, "b": 7.746, "c": 12.91, "beta": 124.43}, "sites": [["K", "4e", 0.2791, 0.0786, 0.7519], ["Ca", "2a", 0, 0, 0], ["Mg", "2d", 0.5, 0, 0.5], ["Br", "4e", 0.163, 0.018, 0.2597], ["Br", "4e", 0.2476, 0.6873, 0.0475], ["Br", "4e", 0.3659, 0.2054, 0.0481]], "relaxed_in": "r²SCAN+rVV10", "starting_structure": "a calculated one from the Alexandria database"}, "values": {"mean_charges_e": {"K": 0.85, "Ca": 1.56, "Mg": 1.72, "Br": -0.83}, "mean_basin_volumes_Å3": {"K": 21.6, "Ca": 13.6, "Mg": 6.0, "Br": 40.0}}, "ground_state": {"method": "r²SCAN+rVV10", "program": "our DFT code", "energy_above_hull_meV_per_atom": 17, "magnetic_order": "none"}, "run_times": {"this_property": ["Our DFT code, r²SCAN+rVV10 single point with Bader charges (20 atoms, 72 k-points): 21 s on 16 vCPUs (Intel Xeon)."]}}